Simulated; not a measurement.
{"formula": "PtRhTe2", "space_group": "Amm2", "property": "electric field gradients and quadrupole couplings", "method": {"name": "r²SCAN", "program": "dft", "known_error": "These runs use's own PAW data, which differ from the ground state's."}, "notes": ["The gradients are for atoms at rest. Vzz is the tensor's principal value of largest size. A site's number counts its element's sites in the structure's order.", "Spin–orbit coupling is left out, which can move the gradients at and beside Pt and Te. In our tests it moved some heavy elements' by next to nothing, and Bi's in Bi₂Se₃ by over half.", "We haven't compared a gradient at Pt with measurement, so the known error doesn't cover it."], "caution": "Some of these results are doubtful; see the notes after them.", "values": {"sites": {"Pt": {"Vzz_1e21_V_per_m2": -6.48, "asymmetry": 0.63, "Vzz_axis": "along c (towards a neighbouring Te)"}, "Rh": {"Vzz_1e21_V_per_m2": 0.81, "asymmetry": 0.81}, "Te1": {"Vzz_1e21_V_per_m2": 11.6, "asymmetry": 0.79}, "Te2": {"Vzz_1e21_V_per_m2": 21.9, "asymmetry": 0.49}}}, "structure": {"cell": {"a": 5.005, "b": 4.837, "c": 7.567}, "sites": [["Pt", "2a", 0, 0, 0], ["Rh", "2b", 0.5, 0, 0.2069], ["Te", "2a", 0, 0, 0.3462], ["Te", "2b", 0.5, 0, 0.8595]], "relaxed_in": "r²SCAN", "starting_structure": "a calculated one from the Alexandria database"}, "ground_state": {"method": "r²SCAN", "program": "dft", "energy_above_hull_meV_per_atom": 151, "magnetic_order": "none"}, "notes_on_the_results": {"notes": ["By Löwdin's projections in the DFT code, Pt's d orbitals hold 9.09 electrons, and dxy + dx²−y² − (dxz + dyz)/2 − dz² is −0.05, with z along the axis of Vzz. These counts move charge from anions to cations, so they compare only between sites with like neighbours, and to about 0.03 electron. A positive imbalance makes Vzz more positive, but uneven p orbitals, which aren't counted, often outweigh it.", "The gradient at Pt is what is left of large parts that cancel.", "At Rh, Te1 and Te2, a coarser mesh of k-points may change the gradient by up to a quarter, or by 0.04 × 10²¹ V/m² where it is small.", "Where the asymmetry is near 1, Vzz's sign and axis say little."]}, "run_times": {"this_property": ["r²SCAN single point with electric field gradients (4 atoms, 11,664 k-points): 70 s on 16 vCPUs (Intel Xeon).", "r²SCAN single point with electric field gradients on a coarser k-mesh as a check (4 atoms, 4,224 k-points): 2.4 min on 4 vCPUs (Intel Xeon).", "r²SCAN single point (4 atoms, 2,400 k-points): 99 s on 4 vCPUs (Intel Xeon).", "Together these used 35 vCPU-minutes."]}}